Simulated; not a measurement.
{"formula": "K2Au2ThSe4", "space_group": "C2/m", "property": "Bader charges", "method": {"name": "r²SCAN+rVV10, with Bader's analysis of the density", "program": "our DFT code", "known_error": "In our tests on over 100 crystals, our DFT code's and VASP's mean charges of an element differed by 0.01 e in the median, and by about 0.3 e at most, in perchlorates, where our DFT code's match a calculation with all the electrons."}, "notes": ["Sites are numbered by element in the order of the structure's list, and are given only where an element's atoms differ by 0.05 e or more.", "A Bader charge is not an oxidation state: in a salt it's usually smaller, and in an alloy it also counts how the atoms share the space.", "Our own script averages the atoms' charges, and gives any maximum of the density on a bond between two like atoms of a non-metal or metalloid to those atoms.", "The values leave out spin–orbit coupling."], "caution": "The crystal's structure or ground state is in some doubt; see the notes after the results.", "values": {"mean_charges_e": {"K": 0.81, "Au": -0.12, "Th": 2.2, "Se": -0.89}, "charges_of_unlike_sites_e": {"Se1": -0.76, "Se2": -1.02}, "mean_basin_volumes_Å3": {"K": 21.0, "Au": 23.3, "Th": 21.1, "Se": 32.6}}, "structure": {"cell": {"a": 15.192, "b": 4.221, "c": 7.973, "beta": 110.14}, "sites": [["K", "4i", 0.1342, 0, 0.5774], ["Au", "4i", 0.3234, 0, 0.9988], ["Th", "2a", 0, 0, 0], ["Se", "4i", 0.2004, 0, 0.2139], ["Se", "4i", 0.4873, 0, 0.2503]], "relaxed_in": "r²SCAN+rVV10", "starting_structure": "a calculated one from the Alexandria database"}, "ground_state": {"method": "r²SCAN+rVV10", "program": "our DFT code", "energy_above_hull_meV_per_atom": 62, "magnetic_order": "none"}, "notes_on_the_results": {"notes": ["The remaining notes are on the crystal's structure and ground state.", "At its size, the gap in r²SCAN+rVV10 is typically 20 to 40% too narrow, by our tests, and can be under half the real one."]}, "run_times": {"this_property": ["Our DFT code, r²SCAN+rVV10 single point with Bader charges (9 atoms, 200 k-points): 8 s on 16 vCPUs (Intel Xeon)."]}}